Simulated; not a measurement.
{"formula": "CsCdBr3", "space_group": "Pm-3m", "property": "lattice thermal conductivity", "of": {"temperature_K": 600}, "method": {"name": "the phonons' Boltzmann equation by relaxation times, with three-phonon and isotope scattering, and wave-like tunnelling between branches, on forces from r²SCAN+rVV10", "program": "The DFT code and phono3py 4.13, with our own scripts for the force constants", "known_error": "In our tests near 300 K, some in PBEsol, crystals that were too anharmonic for this method or had imaginary modes came out at 0.3 to 4 times the measured value."}, "notes": ["The crystal is taken as perfectly ordered, and any mixing of its elements on one kind of site, as in a solid solution, would usually lower the conductivity, and greatly if their masses differ widely.", "The remaining notes are on the crystal's structure and ground state.", "A real form can lie above another if it is made at high pressure or temperature. DFT can also misrank two forms, as r²SCAN puts rutile above anatase, and hcp Co above bcc.", "The gap of a halide in r²SCAN+rVV10 is typically 25 to 35% too narrow, by our tests."], "caution": "Some of these results are doubtful; see the notes after them.", "values": {"conductivity_W_per_m_K": null}, "structure": {"cell": {"a": 5.494}, "sites": [["Cs", "1a", 0, 0, 0], ["Cd", "1b", 0.5, 0.5, 0.5], ["Br", "3c", 0, 0.5, 0.5]], "relaxed_in": "r²SCAN+rVV10", "starting_structure": "a calculated one from the Materials Project"}, "ground_state": {"method": "r²SCAN+rVV10", "program": "dft", "energy_above_hull_meV_per_atom": 18, "magnetic_order": "none"}, "notes_on_the_results": {"notes": ["The conductivity isn't settled, since the fitted force constants give imaginary phonons, among them one of 10i cm⁻¹ at R (in the Brillouin zone of Pm-3m), with 100% of its kinetic energy on Br, which may be the fit's error or a real instability.", "With the imaginary modes simply left out, phono3py gives 0.28 W/(m K) at 600 K, as a mean over directions. That is by relaxation times and tunnelling, and without four-phonon scattering. It may be far off, and counts as no value. In our test in DFT, five real crystals with modes of up to 110i cm⁻¹ came out at 0.3 to 1.9 times their measured conductivities.", "Its harmonic spectrum, by frozen waves, leaves it unsettled whether any mode is imaginary. The lowest came out at 5i cm⁻¹ at R.", "The remaining notes are on the crystal's structure and ground state.", "The crystal lies 18 meV per atom above another structure of this formula, one from the Materials Project in space group P6_3/mmc."]}, "run_times": {"this_property": ["Drawing of randomly displaced supercells: 1 s on 4 vCPUs (AMD EPYC).", "r²SCAN+rVV10 single point, 60 runs: from 5 s (30 atoms, 2×2×2 k-mesh) to 25 s (30 atoms, 12 k-points) on 16 vCPUs, summing to 9.2 min.", "r²SCAN+rVV10 single point, 18 runs (20 atoms): from 9 s (2×2×2 k-mesh) to 15 s (12 k-points) on 4 vCPUs (AMD EPYC), summing to 3.5 min.", "r²SCAN DFPT permittivity and Born charges with their ground state (5 atoms, 5×5×5 k-mesh, further k-points of its own for the field's response): 23 s on 4 vCPUs (Intel Xeon).", "phono3py, harmonic phonons, after a fit of force constants to given forces (5 atoms, 2,197 q-points): 5 s on 16 vCPUs (Intel Xeon).", "phono3py, phonon Boltzmann transport by relaxation times with three-phonon scattering, after a fit of force constants to given forces (5 atoms, 2,197 q-points): 35 s on 16 vCPUs (Intel Xeon).", "Together these used 2.9 vCPU-hours."]}}